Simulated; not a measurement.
{"formula": "C12H6Li2O4", "space_group": "P2_1/c", "property": "large polarons", "method": {"name": "r²SCAN+rVV10, by Fröhlich's model and Feynman's solution of it, from the band masses, the Born charges and the vibrations at Γ, with the response to a field in r²SCAN", "program": "dft", "known_error": "In our tests on six simple semiconductors and halides, the electrons' coupling lay within 20% of the value that follows from measurements in five (listed by Devreese, arXiv:cond-mat/0004497) and was half of it in CuCl (whose measured phonon we took from memory), and holes, edges of d or f bands and compounds of Pb, Bi or Po weren't tested."}, "notes": ["Masses are in electron masses, at the polar phonons' energy from each band edge, and α is the Fröhlich coupling. The model leaves out short-range forces, which can trap a carrier whatever its α.", "Here k is in the reciprocal vectors of the cell that is given.", "The remaining notes are on the crystal's structure and ground state.", "The gap in r²SCAN+rVV10 is typically 20 to 30% too narrow, by our tests."], "caution": "The crystal's structure or ground state is in some doubt; see the notes after the results.", "structure": {"cell": {"a": 10.192, "b": 5.347, "c": 8.355, "beta": 100.76}, "sites": [["Li", "4e", 0.014, 0.1144, 0.147], ["H", "4e", 0.2732, 0.1774, 0.208], ["H", "4e", 0.2979, 0.6449, 0.4416], ["H", "4e", 0.497, 0.0545, 0.1673], ["C", "4e", 0.1401, 0.611, 0.1127], ["C", "4e", 0.2713, 0.5258, 0.0759], ["C", "4e", 0.3281, 0.2032, 0.6391], ["C", "4e", 0.3415, 0.6792, 0.9892], ["C", "4e", 0.4533, 0.2288, 0.1177], ["C", "4e", 0.4711, 0.6146, 0.9668], ["O", "4e", 0.0776, 0.0351, 0.6913], ["O", "4e", 0.1005, 0.6716, 0.5683]], "relaxed_in": "r²SCAN+rVV10", "starting_structure": "a measured one from the Crystallography Open Database"}, "values": {"electron_frohlich_coupling": 2.51, "electron_polaron_binding_meV": 178, "electron_polaron_mass_m_e": null, "hole_frohlich_coupling": 2.97, "hole_polaron_binding_meV": 217, "hole_polaron_mass_m_e": null, "mean_longitudinal_polar_phonon_meV": 69}, "ground_state": {"method": "r²SCAN+rVV10", "program": "dft", "energy_above_hull_meV_per_atom": 140, "magnetic_order": "none"}, "notes_on_the_results": {"notes": ["ε∞ is 3.18 and ε₀ is 4.38, and 1/ε∞ − 1/ε₀, as a mean over directions, is 0.0865. The longitudinal polar modes that screen most lie between 47 and 178 meV. One mean stands for them only roughly.", "Electrons, at a point near k = (0.5, 0.37, −0.02): the conductivity mass is 3.9, and α uses ⟨√m⟩² = 3.8. Summed over the polar modes, α is 2.51, and with a mean phonon of 68 meV the length √(ħ/2mω) is 3.8 Å. The polaron is bound by 178 meV, and its mass is 6.8. With the band's anisotropy, the coupling adds to the polaron's mass, to first order, as α = 2.76 would in a round band. By direction and band, the masses run from about 2.0 to 8.9 or more, so one mass stands for them only roughly. So heavy a carrier, with so short a length, may really be a small polaron, which this model doesn't describe. At the zone-boundary point k = (0.5, 0.5, −0.5) the conduction bands are within 0.03 eV of this edge, which a parabola with that conductivity mass wouldn't be, so the electrons' values are rough. By another interpolation of the bands, summed over the whole zone with any other valleys, the conductivity mass is about 3.1 instead, so the polaron's mass counts as no value.", "Holes, at the zone-boundary point k = (0.5, 0.5, −0.5): the conductivity mass is 3.7, and α uses ⟨√m⟩² = 5.4, over 2 bands. Summed over the polar modes, α is 2.97, and with a mean phonon of 70 meV the length √(ħ/2mω) is 3.2 Å. The polaron is bound by 217 meV, and its mass is 9.6. With the band's anisotropy, the coupling adds to the polaron's mass, to first order, as α = 4.40 would in a round band. The bands' mixing, which is left out, would make the polaron heavier. By direction and band, the masses run from about 1.2 to 100 or more, so one mass stands for them only roughly. So heavy a carrier, with so short a length, may really be a small polaron, which this model doesn't describe. The band is no ellipsoid, and by a rough estimate its warping could change the polaron's mass by over a fifth. So the polaron's mass counts as no value.", "Each band within 0.12 eV of an edge is calculated out to 0.4 Å⁻¹ from it, and interpolated smoothly between the calculated directions. The conductivity mass is from the carriers' mean squared speed in those bands, by Boltzmann's weights. Their kT is set to two fifths of the phonons' energy, so that a parabolic band's current would be carried at that energy.", "For the coupling and the range of masses, a band is taken as a parabola in each direction, which understates α and the polaron's mass where it flattens further out. Where it doesn't reach the phonons' energy, the parabola is fitted where it comes nearest to that, and is rough. In the coupling, a split-off band counts by its Boltzmann factor at 300 K, or is left out if it's over 0.04 eV away and flat in some direction. A polaron's mass is the conductivity mass times the factor that Feynman's whole solution gives for the ellipsoid that best fits its band.", "The remaining notes are on the crystal's structure and ground state.", "Its volume ends 5% smaller than in the measured structure from which it began."]}, "run_times": {"this_property": ["r²SCAN+rVV10 finite-difference Γ-point phonons with their ground state (48 atoms, 36 k-points): 10 min on 16 vCPUs (Intel Xeon).", "r²SCAN DFPT permittivity and Born charges with their ground state (48 atoms, 36 k-points, further k-points of its own for the field's response): 30 s on 16 vCPUs (AMD EPYC).", "r²SCAN+rVV10 single point with band energies, 4 runs (48 atoms, 24 k-points): from 9 s (bands at 25 k-points) to 54 s (bands at 392 k-points) on 16 vCPUs (Intel Xeon), summing to 1.8 min.", "r²SCAN+rVV10 single point with band energies (48 atoms, 24 k-points, bands at 169 k-points): 47 s on 16 vCPUs (Intel Xeon).", "Together these used 3.6 vCPU-hours."]}}